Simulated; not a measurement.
{"formula": "MgCo2(PO4)2F2", "space_group": "P-1", "property": "magnetic ground state among collinear orders", "method": {"name": "r²SCAN+U (U = 2.3 eV on Co)", "program": "dft", "known_error": "On oxides and halides with a U in our tests, it told rightly whether a magnet has a net moment or is an antiferromagnet in 158 of 184, missed measured ordered moments by 0.3 μB on average, and gave an order to 10 of 11 that really have none. Its competing phases and elements may have used any of our builds. Put on one zero, their energies agreed within 0.13 meV per atom in nine of ten, but about one magnetic run in fifty ended in another state."}, "notes": ["The moments are spins alone, and a site's is that within a sphere whose radius is about 0.4 of its atom's shortest bond.", "A label such as Co1 counts that element's sites, in the structure's order.", "In our tests on oxides, the gap in r²SCAN with a U missed measured ones by 0.5 eV on average, and was about as often too wide as too narrow."], "caution": "Some of these results are doubtful; see the notes after them.", "values": {"magnetic_order": "antiferromagnetic", "kind_of_order_is_decided_in_this_method": false, "net_moment_μB_per_formula_unit": 0.0, "site_moments_μB": {"Co1": [3.03, -3.03], "Co2": [3.05, -3.05], "O1": [0.12, -0.12], "O2": [0.07, -0.07], "O3": [0.14, -0.14], "O4": [0.04, -0.04]}, "list_of_orders": [{"order": "the ground state's order (spins opposed in all of the Co1–Co2 pairs at 3.68 Å, all of the Co1–Co1 pairs at 5.10 Å and none of the Co1–Co2 pairs at 5.32 Å)", "energy_meV_per_magnetic_atom": -30}, {"order": "spins opposed in all of the Co1–Co2 pairs at 3.68 Å, none of the Co1–Co1 pairs at 5.10 Å and none of the Co1–Co2 pairs at 5.32 Å", "energy_meV_per_magnetic_atom": -21}, {"order": "spins opposed in all of the Co1–Co2 pairs at 3.68 Å, none of the Co1–Co1 pairs at 5.10 Å and all of the Co1–Co2 pairs at 5.32 Å", "energy_meV_per_magnetic_atom": -21}, {"order": "parallel spins", "energy_meV_per_magnetic_atom": 0}]}, "structure": {"cell": {"a": 5.094, "b": 5.324, "c": 7.232, "alpha": 110.72, "beta": 108.3, "gamma": 92.15}, "sites": [["Mg", "1a", 0, 0, 0], ["Co", "1c", 0, 0.5, 0], ["Co", "1f", 0.5, 0, 0.5], ["P", "2i", 0.384, 0.5895, 0.7406], ["O", "2i", 0.1777, 0.6695, 0.8643], ["O", "2i", 0.3138, 0.3112, 0.0918], ["O", "2i", 0.3326, 0.2782, 0.6393], ["O", "2i", 0.3361, 0.7322, 0.5897], ["F", "2i", 0.1468, 0.8692, 0.2336]], "relaxed_in": "r²SCAN+U (U = 2.3 eV on Co)", "starting_structure": "a calculated one from the Materials Project"}, "ground_state": {"method": "r²SCAN+U", "program": "dft", "energy_above_hull_meV_per_atom": 77}, "notes_on_the_results": {"notes": ["By their coarse meshes of k-points, the list's energies can be several meV off.", "Learned potentials relaxed some other structures of this formula and put them higher, and DFT didn't calculate them, so one may still be lower.", "Spins are opposed in all of the Co1–Co2 pairs at 3.68 Å and in all of the Co1–Co1 pairs at 5.09 Å. The spins form alternating (110) layers, 3.2 Å apart.", "This is the lowest state found from 13 collinear starts. The list's distances and energies, per Co, are from rougher runs with fewer k-points, on the structure relaxed from parallel spins. With the two compared states relaxed and with the full k-points, this state lies 30 meV per Co below parallel spins. The list leaves out further states, from −19.8 up.", "The electrons with a U may settle in several states, and this is the lowest that a search found in this cell."]}}